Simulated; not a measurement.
{"formula": "Li2VTeO6", "space_group": "Pnn2", "property": "refractive index and optical absorption", "method": {"name": "r²SCAN by independent particles, moved to HSE06's gap, without excitons, local fields, phonons or spin–orbit coupling", "program": "dft", "known_error": "We have no test on magnets, and in our tests on 54 other crystals with direct gaps over 1.2 eV, it missed the refractive index measured below the gap by 3% on average."}, "notes": ["HSE06 can hold up moments and open a false gap in a compound that is really a metal, as many with one d electron or a mixed valence are.", "The onsets share the error of HSE06's gap. In our tests on seven magnetic oxides of Ti or V, HSE06's gap was 0.9 to 2.2 eV wider than the measured one.", "The remaining notes are on the crystal's structure and ground state.", "r²SCAN can choose the wrong magnetic order, or give one to a crystal that really has none."], "caution": "Some of these results are doubtful; see the notes after them.", "structure": {"cell": {"a": 4.862, "b": 5.075, "c": 8.238}, "sites": [["Li", "2a", 0, 0, 0], ["Li", "2b", 0, 0.5, 0.3892], ["V", "2a", 0, 0, 0.5968], ["Te", "2b", 0, 0.5, 0.7866], ["O", "4c", 0.2016, 0.3286, 0.6119], ["O", "4c", 0.201, 0.8244, 0.7734], ["O", "4c", 0.2462, 0.3513, 0.946]], "relaxed_in": "r²SCAN", "starting_structure": "a calculated one from the Open Quantum Materials Database"}, "values": {"refractive_index_at_long_wavelengths": 2.05, "electronic_permittivity": 4.22, "refractive_index_at_589_nm": 2.15, "refractive_index_at_589_nm_by_polarisation": {"along a": 2.03, "along b": 2.2, "along c": 2.2}, "birefringence_at_long_wavelengths": 0.151, "birefringence_at_589_nm": 0.17, "abbe_number": null, "onset_of_direct_absorption_at_1_per_μm_eV": 2.61, "onset_above_band_gap_eV": 0.06, "onset_of_direct_absorption_at_10_per_μm_eV": 2.96, "direct_absorption_at_589_nm_per_μm": 0, "efficiency_of_an_ideal_solar_cell_0.5_μm_thick_by_direct_absorption_percent": 9.2}, "ground_state": {"method": "r²SCAN", "program": "dft", "energy_above_hull_meV_per_atom": 51, "magnetic_order": "antiferromagnetic"}, "notes_on_the_results": {"notes": ["Every transition is moved up by 2.10 eV, which makes the least direct gap 2.58 eV, as in HSE06. The band gap in HSE06 is 2.54 eV, and without phonons nothing is absorbed between the two.", "The transition across r²SCAN's least direct gap is forbidden or nearly so: its Kane energy 2|p|²/m is under 0.01 eV. No transition at that point up to 3.0 eV higher has a mean Kane energy of 1 eV.", "Some polarisation reaches 1 per μm at 2.58 eV, and at 2.69 eV all of them do, a spread of 0.11 eV. By axis, it is first reached at 2.58 eV along a, 2.69 eV along b and 2.69 eV along c.", "Up to 10 eV, the mean ε₂, smoothed by 0.1 eV, has 5 peaks, of which the lowest in energy and the most prominent are 1.2 at 2.9 eV, 1.4 at 3.3 eV, 3.7 at 6.0 eV and 4.3 at 8.8 eV.", "The mean index rises by 0.1490 from 656 to 486 nm, for an Abbe number of 7.7, which doesn't count, since the crystal absorbs at or near those wavelengths.", "Sunlight (AM1.5G) offers 5.7 mA/cm² above the band gap of 2.54 eV, of which a film 500 nm thick on a mirror, with no reflection at its front, absorbs 4.5. With only the radiative loss of a perfect absorber with that gap, a film's efficiency would be 9.2%. That is as uncertain as the absorption near the edge.", "The shift exceeds the gap that it corrects, so the strength of the absorption near the edge is uncertain. Where that absorption is strong, the index is uncertain too, even at long wavelengths. In a magnet one shift for all transitions is crude, and those within an ion's own shell, which colour many such crystals, are missing. If p, d or f levels of Te form a band edge, spin–orbit coupling mixes them, which can brighten a weak or forbidden transition, though not one that parity forbids, and can shrink the spread between polarisations.", "The remaining notes are on the crystal's structure and ground state.", "Another structure of this formula, one built by analogy with a form of Li₂TiTeO₆, in space group Pc, lies 12 meV per atom below the crystal.", "Without a U, the gap in r²SCAN of a compound with moments on an open d shell can be several times too narrow."]}, "run_times": {"this_property": ["HSE06 single point with band energies (40 atoms, 3×3×3 k-mesh, bands at 5 k-points, spin-polarised): 67 s on 16 vCPUs (AMD EPYC).", "r²SCAN single point with independent-particle optics (40 atoms, 200 k-points, 100-point k-mesh for the optics, 260 bands, k·p interpolation between the k-points, spin-polarised): 2.2 min on 16 vCPUs (Intel Xeon).", "r²SCAN single point with independent-particle optics (40 atoms, 200 k-points, 1 k-point for the optics, 65 empty bands, spin-polarised): 2.3 min on 16 vCPUs (Intel Xeon).", "Together these used 89 vCPU-minutes."]}}